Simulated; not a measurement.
{"formula": "Y3Mg3Ir2Pd", "space_group": "P-62m", "property": "plasma frequency and Fermi velocity", "method": {"name": "r²SCAN", "program": "The DFT code and BoltzTraP2 26.3.1", "known_error": "In our tests on 28 metals, its plasma frequencies missed the measured ones by 13% in the median and were mostly too high, most of all in the magnets Fe and FeSn, at 1.7 and 2.6 times the measured."}, "notes": ["BoltzTraP2 interpolated the bands from 629 irreducible k-points. The sums over the Fermi surface are at 300 K, without spin–orbit coupling. The plasma frequency is Drude's, unscreened. All electrons are taken to have one mean free path λ, which isn't calculated. Correlations that make electrons heavier are left out."], "structure": {"cell": {"a": 7.364, "c": 3.981}, "sites": [["Y", "3f", 0.4168, 0, 0], ["Mg", "3g", 0.752, 0, 0.5], ["Ir", "2d", "1/3", "2/3", 0.5], ["Pd", "1a", 0, 0, 0]], "relaxed_in": "r²SCAN", "starting_structure": "a calculated one from the Open Quantum Materials Database"}, "values": {"plasma_frequency_eV": 3.1, "rms_fermi_velocity_1e5_m_per_s": 3.43, "resistivity_times_mean_free_path_1e-16_ohm_m2": 20.1, "lowest_plasma_frequency_eV": 2.8, "highest_plasma_frequency_eV": 3.62, "resistivity_times_mean_free_path_along_best_axis_1e-16_ohm_m2": 13.8, "resistivity_times_mean_free_path_along_worst_axis_1e-16_ohm_m2": 26.0}, "ground_state": {"method": "r²SCAN", "program": "dft", "energy_above_hull_meV_per_atom": 0, "magnetic_order": "none"}, "notes_on_the_results": {"notes": ["The plasma frequency is 2.80 eV in the ab plane and 3.62 along c, with a root mean square of 3.10. On their own k-mesh, these sums have 0.65 states per eV and atom at the Fermi level.", "The resistivity times λ is 26.0 × 10⁻¹⁶ Ω m² in the ab plane and 13.8 along c, with a harmonic mean of 20.1."]}, "run_times": {"this_property": ["r²SCAN single point with band energies, 2 runs (9 atoms, 270 k-points): 27 s (bands at 56 k-points) and 35 s (bands at 108 k-points) on 4 vCPUs (AMD EPYC).", "r²SCAN single point with band energies, 5 runs (9 atoms, 270 k-points): from 14 s (bands at 252 k-points) to 27 s (bands at 629 k-points) on 16 vCPUs (AMD EPYC), summing to 96 s.", "BoltzTraP2, band interpolation and Boltzmann transport, 4 runs (9 atoms, 6 bands): from 5 s (56 irreducible k-points) to 12 s (629 irreducible k-points) on 4 vCPUs (AMD EPYC), summing to 30 s.", "Together these used 32 vCPU-minutes."]}}